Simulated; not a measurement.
{"material": "Pmmn Cu₃Al(100) on R-3m Bi(0001)", "family": "joints between two conductors", "design": {"substrate": "Bi", "film": "Cu3Al", "fit": 1}, "method": "One abrupt interface between two stoichiometric slabs in vacuum, at 0 K, with the film strained to the substrate. Indices are on the axes of each space group's standard setting. Each crystal was relaxed beforehand in r²SCAN+rVV10 in VASP. The learned potential PET-MAD ranked its faces and endings, and with D3 chose the arrangement, and but for magnetic metals and some other magnets set the film's thinning and inner displacements and each slab's far face, which DFT holds as they are. r²SCAN+rVV10 in our DFT code (PAW, 480 eV, dipole correction) relaxed up to 6 Å on each side of the interface, and the same atoms of each slab alone, for up to three pairs of endings. The values are those of the pair with the highest work of separation less the cost of its two cuts, which is the potential's less what the bare slabs gain in DFT.", "check_against_measurements": {"summary": "The works were compared with published values for 30 pairs. The 6 pairs of solid elements, whose values rest on estimated surface energies, were 0.27 J/m² off (root mean square), but the 24 of a metal on a carbide, nitride or boride, mostly measured as liquid drops and then raised by 28% (the median by which the solid metals' calculated surface energies exceed their liquids' measured surface tensions), were 1.3 J/m² too high on average, and their differences hardly beat predicting none (1.15 against 1.26 J/m²). The work functions of 41 faces, nearly all of elements, were 0.31 eV off, and 0.11 eV too low on average. Works between other compounds, and the distance, are unchecked. About a fifth of the library was added after this comparison: most of its magnets, ordered alloys and semimetals, every crystal of over 24 atoms, and those with Pr, Nd or a noble gas.", "properties": {"work of separation": {"bar": "missed, with an error in a change of 1.18 J/m², against a bar of 0.45 and 1.44 for predicting no change", "least_change_taken_as_resolved": "1.45 J/m²"}, "contact potential": {"bar": "missed, with an error in a change of 0.41 eV, against a bar of 0.30 and 0.82 for predicting no change", "least_change_taken_as_resolved": "0.45 eV"}}}, "warnings": ["Nothing tests how far the two crystals would react in time, or whether this interface could be grown. Other faces, endings or oxygen contents can give very different values."], "caution": "Some of these results are doubtful; see the notes after them.", "substrate": {"formula": "Bi", "space_group": "R-3m", "lattice_lengths_A": [4.524, 4.524, 12.052], "face": "(0001)", "cells_in_the_ending": 1, "outer_planes_before_relaxing": "Bi, Bi at 1.6 Å", "bare_work_function_eV": 4.14}, "film": {"formula": "Cu3Al", "space_group": "Pmmn", "lattice_lengths_A": [4.175, 5.096, 4.498], "face": "(100)", "cells_in_the_ending": 1, "outer_planes_before_relaxing": "Cu₃Al, Cu₃Al at 2.1 Å", "on_the_relaxed_bare_face": "each element's outermost atom lies at a depth of 0.0 Å for Al and 0.1 Å for Cu", "note": "The lattice lengths are the unstrained crystal's, and the bare levels the strained film's.", "bare_work_function_eV": 4.91}, "fit": "3 cells of Cu₃Al(100) on 4 of Bi(0001), with [001] along [1-210], in 70.9 Å² and 96 atoms; the film is strained by +2.5% and +0.6% in the plane and −0.7% along its normal", "values": {"work_of_separation_J_per_m2": 1.01, "shortest_distance_across_A": 2.8, "contact_potential_eV": 0.77}, "standard_errors": {}, "definitions": {"work_of_separation_J_per_m2": "The energy to part the interface into two relaxed slabs, with the film still strained.", "shortest_distance_across_A": "The shortest distance between an atom of the substrate and one of the film.", "contact_potential_eV": "The film's work function less the substrate's, on the bare faces that join."}, "search": ["the learned potential PET-MAD, with D3's dispersion, relaxed 32 placings, and has a work of separation of 1.23 J/m² for this one", "Bi ends, before relaxing and in one cell of its face, in Bi, Bi at 1.6 Å", "Cu₃Al ends, before relaxing and in one cell of its face, in Cu₃Al, Cu₃Al at 2.1 Å"], "other_endings": [], "bonding": "shortest distance across 2.80 Å (Cu–Bi, the film's atom first); contacts within 1.17 times their covalent radii and 0.7 Å of both atoms' shortest: Cu–Bi 12.7 per nm² at 2.80–2.93 Å, Al–Bi 4.2 per nm² at 2.97–3.05 Å", "structure": {"cell_A": [[4.524, 0.0, 0.0], [0.0, 15.671, 0.0], [0.0, 0.0, 35.84]], "symbols": "Bi Bi Bi Bi Bi Bi Bi Bi Bi Bi Bi Bi Bi Bi Bi Bi Bi Bi Bi Bi Bi Bi Bi Bi Cu Cu Cu Al Cu Cu Cu Al Cu Cu Cu Al Cu Cu Cu Al Cu Cu Cu Al Cu Cu Cu Al Cu Cu Cu Al Cu Cu Cu Al Cu Cu Cu Al Cu Cu Cu Al Cu Cu Cu Al Cu Cu Cu Al Cu Cu Cu Al Cu Cu Cu Al Cu Cu Cu Al Cu Cu Cu Al Cu Cu Cu Al Cu Cu Cu Al", "substrate_atoms": 24, "positions_from_the_learned_potential_A": [[4.52, 2.62, 6.66], [2.25, 3.92, 8.26], [2.26, 1.3, 10.8], [4.52, 2.61, 12.43], [0.03, 15.66, 14.66], [2.3, 1.22, 16.36], [2.26, 6.53, 6.66], [4.52, 7.84, 8.26], [4.52, 5.22, 10.8], [2.25, 6.53, 12.43], [2.2, 3.88, 14.77], [4.46, 5.22, 16.43], [4.52, 10.45, 6.66], [2.25, 11.76, 8.26], [2.26, 9.14, 10.8], [4.51, 10.44, 12.42], [0.03, 7.84, 14.73], [2.3, 9.22, 16.36], [2.26, 14.37, 6.66], [4.52, 0.01, 8.26], [4.52, 13.06, 10.8], [2.26, 14.36, 12.41], [2.14, 11.78, 14.65], [4.38, 13.06, 16.33], [4.36, 7.8, 29.1], [2.1, 3.88, 29.1], [2.1, 6.49, 29.1], [4.36, 5.19, 29.18], [1.34, 5.19, 27.04], [3.61, 3.89, 27.05], [3.61, 6.48, 27.05], [1.35, 7.8, 27.06], [4.36, 7.8, 25.0], [2.1, 3.88, 24.99], [2.1, 6.5, 25.0], [4.35, 5.19, 24.99], [1.35, 5.19, 22.95], [3.6, 3.88, 22.95], [3.6, 6.49, 22.94], [1.35, 7.8, 22.94], [4.35, 7.79, 20.89], [2.1, 3.89, 20.88], [2.1, 6.49, 20.89], [4.36, 5.19, 20.9], [1.35, 5.18, 18.84], [3.59, 3.88, 18.82], [3.59, 6.49, 18.83], [1.33, 7.77, 18.85], [4.36, 2.58, 29.1], [2.1, 14.33, 29.1], [2.1, 1.27, 29.1], [4.36, 15.63, 29.18], [1.34, 15.63, 27.04], [3.61, 14.34, 27.05], [3.61, 1.26, 27.05], [1.35, 2.58, 27.06], [4.36, 2.57, 25.0], [2.1, 14.32, 24.99], [2.1, 1.27, 25.0], [4.35, 15.63, 24.99], [1.35, 15.63, 22.94], [3.62, 14.33, 22.94], [3.61, 1.26, 22.94], [1.35, 2.58, 22.94], [4.34, 2.58, 20.9], [2.12, 14.34, 20.88], [2.1, 1.28, 20.9], [4.37, 15.64, 20.86], [1.36, 15.63, 18.81], [3.63, 14.34, 18.8], [3.62, 1.28, 18.83], [1.31, 2.6, 18.86], [4.36, 13.02, 29.1], [2.1, 9.11, 29.1], [2.1, 11.71, 29.1], [4.36, 10.41, 29.18], [1.34, 10.41, 27.04], [3.61, 9.11, 27.05], [3.61, 11.71, 27.05], [1.35, 13.02, 27.06], [4.36, 13.02, 25.0], [2.1, 9.1, 24.99], [2.1, 11.72, 25.0], [4.35, 10.41, 24.99], [1.35, 10.41, 22.94], [3.61, 9.11, 22.94], [3.61, 11.71, 22.93], [1.37, 13.02, 22.93], [4.38, 13.02, 20.89], [2.11, 9.09, 20.9], [2.12, 11.7, 20.87], [4.37, 10.41, 20.86], [1.36, 10.41, 18.82], [3.62, 9.09, 18.83], [3.64, 11.71, 18.8], [1.41, 13.02, 18.86]], "relaxed_positions_A": [[4.52, 2.62, 6.66], [2.25, 3.92, 8.26], [2.26, 1.3, 10.8], [4.51, 2.64, 12.45], [0.04, 15.63, 14.64], [2.31, 1.19, 16.37], [2.26, 6.53, 6.66], [4.52, 7.84, 8.26], [4.52, 5.22, 10.8], [2.26, 6.55, 12.45], [2.2, 3.85, 14.79], [4.45, 5.22, 16.45], [4.52, 10.45, 6.66], [2.25, 11.76, 8.26], [2.26, 9.14, 10.8], [4.5, 10.46, 12.44], [0.05, 7.81, 14.74], [2.32, 9.23, 16.37], [2.26, 14.37, 6.66], [4.52, 0.01, 8.26], [4.52, 13.06, 10.8], [2.26, 14.39, 12.43], [2.14, 11.76, 14.64], [4.38, 13.06, 16.34], [4.36, 7.8, 29.13], [2.1, 3.88, 29.13], [2.1, 6.49, 29.13], [4.37, 5.19, 29.21], [1.35, 5.19, 27.07], [3.61, 3.89, 27.08], [3.61, 6.48, 27.08], [1.36, 7.8, 27.09], [4.37, 7.8, 25.03], [2.11, 3.88, 25.02], [2.11, 6.5, 25.02], [4.36, 5.19, 25.02], [1.36, 5.18, 22.97], [3.6, 3.89, 22.96], [3.61, 6.49, 22.97], [1.35, 7.8, 22.96], [4.34, 7.79, 20.9], [2.1, 3.89, 20.9], [2.1, 6.49, 20.91], [4.36, 5.19, 20.91], [1.37, 5.2, 18.85], [3.61, 3.88, 18.84], [3.59, 6.5, 18.84], [1.33, 7.78, 18.86], [4.36, 2.58, 29.13], [2.1, 14.33, 29.13], [2.1, 1.27, 29.13], [4.37, 15.63, 29.21], [1.35, 15.63, 27.07], [3.61, 14.34, 27.08], [3.61, 1.26, 27.08], [1.36, 2.58, 27.09], [4.37, 2.58, 25.03], [2.11, 14.33, 25.02], [2.11, 1.27, 25.02], [4.36, 15.64, 25.02], [1.37, 15.64, 22.96], [3.62, 14.33, 22.95], [3.61, 1.26, 22.96], [1.36, 2.58, 22.96], [4.34, 2.58, 20.92], [2.12, 14.34, 20.9], [2.11, 1.28, 20.9], [4.37, 15.64, 20.87], [1.39, 15.63, 18.83], [3.64, 14.34, 18.81], [3.64, 1.29, 18.84], [1.33, 2.6, 18.86], [4.36, 13.02, 29.13], [2.1, 9.11, 29.13], [2.1, 11.71, 29.13], [4.37, 10.41, 29.21], [1.35, 10.41, 27.07], [3.61, 9.11, 27.08], [3.61, 11.71, 27.08], [1.36, 13.02, 27.09], [4.37, 13.02, 25.03], [2.11, 9.1, 25.02], [2.11, 11.72, 25.02], [4.36, 10.41, 25.02], [1.37, 10.41, 22.96], [3.61, 9.11, 22.96], [3.62, 11.71, 22.95], [1.36, 13.02, 22.96], [4.36, 13.02, 20.9], [2.1, 9.09, 20.91], [2.12, 11.71, 20.89], [4.36, 10.4, 20.88], [1.37, 10.41, 18.83], [3.64, 9.11, 18.84], [3.65, 11.69, 18.82], [1.42, 13.02, 18.86]], "largest_force_eV_per_A": 0.017}, "notes_on_the_results": {"warnings": ["Bi has few states at its Fermi level, which its faces, strain or doping can therefore move, and it's calculated without spin–orbit coupling."]}, "run_times": ["structure search with the learned potential PET-MAD and D3 (96 atoms): 94 s on 16 vCPUs (Intel Xeon).", "r²SCAN+rVV10 relaxation of a slab in our DFT code, 3 runs (24 to 96 atoms): 48 to 156 s each on 16 vCPUs (AMD EPYC).", "r²SCAN+rVV10 single point of a slab in our DFT code (96 atoms): 400 s on 60 vCPUs (AMD EPYC).", "r²SCAN+rVV10 single point of a slab in our DFT code, 2 runs (24 to 72 atoms): 48 to 351 s each on 16 vCPUs (AMD EPYC, Intel Xeon)."]}